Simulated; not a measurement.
{"formula": "TaVMn4", "space_group": "F-43m", "property": "a calculation that gave no result", "of": {"calculation": "magnetocrystalline anisotropy", "settings": {"functional": "r2SCAN", "self-consistent": false}}, "method": {"name": "magnetocrystalline anisotropy, for the crystal as relaxed in r²SCAN", "program": "dft"}, "notes": ["The remaining notes are on the crystal's structure and ground state.", "r²SCAN can give a metal moments that are too large, or that the real one lacks, and can choose the wrong order."], "caution": "The crystal's structure or ground state is in some doubt; see the notes after the results.", "structure": {"cell": {"a": 6.872}, "sites": [["Ta", "4a", 0, 0, 0], ["V", "4c", 0.25, 0.25, 0.25], ["Mn", "16e", 0.624, 0.624, 0.624]], "relaxed_in": "r²SCAN", "starting_structure": "a calculated one from the Alexandria database"}, "ground_state": {"method": "r²SCAN", "program": "dft", "energy_above_hull_meV_per_atom": 148, "magnetic_order": "antiferromagnetic"}, "notes_on_the_results": {"notes": ["The anisotropy is not settled, since spin–orbit coupling cants the spins or mixes the levels too strongly for second variation to hold. Second variation gives K = 4.02 MJ/m³, which isn't given as a value. Spin–orbit coupling is added to the collinear state by second variation. In r²SCAN the spin moments within atomic spheres are V ±1.79, Mn ±2.48 μB. The magnetic atoms are taken to be those of V and Mn. The finest k-mesh has 2,048 points, with 97 empty bands and a smearing of 0.1 eV.", "The remaining notes are on the crystal's structure and ground state.", "In its magnetic order, a distortion strains the crystal by up to 0.3% and shifts atoms by up to 0.04 Å, which is averaged out in the structure that is given."]}, "run_times": {"this_calculation": ["r²SCAN single point with force-theorem magnetic anisotropy, 2 runs (12 atoms, 256 k-points, spin-polarised): 35 s and 5.3 min (2,048-point k-mesh for the non-self-consistent bands) on 16 vCPUs.", "pymatgen, Ewald sums of magnetic dipoles: 2 s on 4 vCPUs (AMD EPYC).", "Together these used 94 vCPU-minutes."]}}